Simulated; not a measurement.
{"formula": "MgRhIrAl", "space_group": "F-43m", "property": "relaxed structure and formation energy", "method": {"name": "r²SCAN", "program": "our DFT code", "known_error": "On alloys and other crystals with few anions or none in our tests, it missed measured formation enthalpies by 0.05 eV per atom and volumes by 1.5% on average. Its competing phases and elements may have used any of our builds. Put on one zero, their energies agreed within 0.13 meV per atom in nine of ten, but about one magnetic run in fifty ended in another state."}, "notes": ["A learned potential took the relaxation's first steps, and DFT finished it. No distortion of lower symmetry was looked for, except any that an order of spins or orbitals brings, so the crystal may be unstable against one.", "The values with spin–orbit coupling rest on a further run, with no atom moved. All the others leave it out. In our tests on six compounds, our DFT code and VASP differed by 0.01 eV per atom on average in the coupling's effect on the formation energy.", "The hull is built from a list of measured and predicted phases of these elements, in the same method. Most of those were relaxed by a learned potential and then loosely by DFT, which in a few left the potential's cell as it was.", "In our tests the cohesive energies of 22 transition metals missed by 0.4 eV per atom on average, and a compound carries its elements' errors in proportion.", "The states at the Fermi level are averaged over about 0.1 eV.", "The formation energy is relative to hcp Mg, fcc Rh, fcc Ir and fcc Al.", "Our list of phases has no other structure of this formula, so none was compared."], "values": {"formation_energy_eV_per_atom": -0.831, "energy_above_hull_meV_per_atom": 0, "cohesive_energy_eV_per_atom": 5.3, "band_gap_eV": 0.0, "states_at_fermi_level_per_eV_per_atom": 0.24, "unenhanced_sommerfeld_coefficient_mJ_per_K2_per_mol_of_atoms": 0.58, "density_g_per_cm3": 10.39, "volume_Å3_per_atom": 13.84, "magnetic_order": "none", "formation_energy_with_spin_orbit_eV_per_atom": -0.815, "band_gap_with_spin_orbit_eV": 0.0, "states_at_fermi_level_with_spin_orbit_per_eV_per_atom": 0.25, "dimensions_of_bonding": 3, "is_polar": false, "nearest_neighbours_Å": {"Mg–Ir": 2.62, "Mg–Rh": 2.62, "Rh–Al": 2.62}, "neighbours": {"Mg": "4 Rh at 2.62 Å, 4 Ir at 2.62 Å and 6 Al at 3.03 Å", "Rh": "4 Al at 2.62 Å, 4 Mg at 2.62 Å and 6 Ir at 3.03 Å", "Ir": "4 Mg at 2.62 Å, 4 Al at 2.62 Å and 6 Rh at 3.03 Å", "Al": "4 Rh at 2.62 Å, 4 Ir at 2.62 Å and 6 Mg at 3.03 Å"}, "lowest_mixture_of_other_formulas": [{"formula": "MgRh2Al", "space_group": "Fm-3m", "share_of_atoms": 0.5, "formation_energy_eV_per_atom": -0.892, "structure_is_from": "the Materials Project"}, {"formula": "MgIr3Al2", "space_group": "Cmmm", "share_of_atoms": 0.375, "formation_energy_eV_per_atom": -0.892, "structure_is_by_analogy": true}, {"formula": "MgIr", "space_group": "Cmce", "share_of_atoms": 0.125, "formation_energy_eV_per_atom": -0.401, "structure_is_from": "the Materials Project"}], "energy_above_that_mixture_meV_per_atom": 0}, "structure": {"cell": {"a": 6.05}, "sites": [["Mg", "4a", 0, 0, 0], ["Rh", "4c", 0.25, 0.25, 0.25], ["Ir", "4d", 0.75, 0.75, 0.75], ["Al", "4b", 0.5, 0.5, 0.5]], "relaxed_in": "r²SCAN", "before_relaxation": {"source": "a calculated one from the Alexandria database", "space_group": "F-43m", "cell": {"a": 6.105}, "sites": [["Mg", "4a", 0, 0, 0], ["Rh", "4c", 0.25, 0.25, 0.25], ["Ir", "4d", 0.75, 0.75, 0.75], ["Al", "4b", 0.5, 0.5, 0.5]]}}, "notes_on_the_results": {"notes": ["The relaxed crystal is itself among the listed phases, one from Alexandria.", "No lower state came from starting with parallel spins."]}, "run_times": {"relaxation_and_ground_state": ["The learned potential PET-MAD, first guess at the structure, which DFT may not use (4 atoms): 11 s on 4 vCPUs (Intel Xeon).", "Our DFT code, r²SCAN single point, 4 runs (4 atoms): from 4 s (8×8×8 k-mesh, light settings) to 6 s (8×8×8 k-mesh, spin-polarised, light settings) on 4 vCPUs (AMD EPYC), summing to 21 s.", "Our DFT code, r²SCAN relaxation, 2 runs (4 atoms, 4 steps): 7 s (9×9×9 k-mesh) and 12 s (16×16×16 k-mesh) on 4 vCPUs (AMD EPYC).", "Our DFT code, r²SCAN single point with band energies (4 atoms, 9×9×9 k-mesh, bands at 132 k-points): 7 s on 4 vCPUs (AMD EPYC).", "Our DFT code, r²SCAN single point with density of states (4 atoms, 14×14×14 k-mesh): 10 s on 4 vCPUs (AMD EPYC).", "Our DFT code, r²SCAN+SOC single point with density of states (4 atoms, 14×14×14 k-mesh): 10 s on 16 vCPUs (AMD EPYC).", "Together these used 7.2 vCPU-minutes."]}}